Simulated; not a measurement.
{"fragment": "Mo(C6H6)", "formula": "MoC6H6", "abbreviations": {"C6H6": "benzene, C6H6"}, "face": "tetragonal MoSi₂(112)", "about": "Part of a network of reactions for the thermal atomic layer deposition of MoSi2 on itself. The slab was cut from the crystal at rev-vdW-DF2's lattice (a = 3.215, c = 7.867 Å), and is 8.3 Å thick, with its lowest 57% of atoms held and Si outermost. In rev-vdW-DF2 it had the lowest surface energy of 19 endings of 9 low-index faces that aren't polar, each in its smallest cell, at chemical potentials midway between those of the film's equilibria with its two neighbouring solids. In rev-vdW-DF2's tests of this slab with Cl, CO and an adatom, a finer k-mesh than the energies' moved an energy of adsorption by up to 0.02 eV (1.8%), a wider cell (where the site was the same) by 0.03 eV (2.3%), and more held layers by 0.09 eV (7.4%), where the percentages are of those energies' mean size. Its outer atoms shift off their symmetric places, in patterns that lie within 0.02 eV a cell of one another. The film is taken to be this form of the crystal, though it may grow in another, or be amorphous.", "method": "Plane-wave PAW DFT. rev-vdW-DF2 made the structures and vibrations, from starts that learned potentials proposed, and r²SCAN+rVV10, optB88-vdW and RPBE are single points on those structures. optB88-vdW is close kin to rev-vdW-DF2, so their agreement shows little, and RPBE has no dispersion, so it binds large fragments too weakly. A star marks what is adsorbed. Each fragment is alone in its cell on a clean face, where a film that grows is crowded and rough. Energies are electronic, with no zero-point energy unless they say so. The slab is Mo24Si60, with its lowest 48 atoms held, in a cell of 1.24 nm² by 25 Å, with a dipole correction. Its k-mesh is 2×2 shifted for structures and 3×3 for energies, which are extrapolated from a Gaussian smearing of 0.2 eV. Each energy had a search for lower electronic states. rev-vdW-DF2's also tested for a magnet, and the other methods have spin only where it found one. Free molecules and solids were relaxed in rev-vdW-DF2 too, in cells and meshes of their own, and each method has one cutoff for them and the slab. Atoms count as bonded within 1.22 times the sum of their covalent radii plus 0.1 Å, and hollows of different stacking aren't told apart. Wavenumbers are with the slab held still, so by the reduced mass the stretch of a bond to one of its atoms is too low, by up to about half where that atom is much the lighter.", "search": "The learned potential PET-MAD relaxed 112 starts, which were made by docking it at random sites. It then tried 96 changes to the lowest. Another learned potential relaxed 144 more starts. DFT relaxed 3 of the proposed structures.", "known_errors": ["Against 9 binding energies of H, O and small molecules on Ru, Rh and Ir, derived from measurements, the mean absolute error was 0.33 eV (29% of the mean size) in rev-vdW-DF2, 0.49 (43%) in r²SCAN+rVV10, 0.33 (29%) in optB88-vdW and 0.29 (25%) in RPBE. In rev-vdW-DF2, all of them were too strong. RPBE's error is mostly that of NH₃ and two alkanes, which it binds too weakly or not at all. In rev-vdW-DF2, 7 differences between them of over 0.2 eV (0.61 on average) were 25% off, and 100% had the right sign. So rev-vdW-DF2 missed our pass mark (0.2 eV and 25%, with differences under 50% off and 85% right in sign). Trends between faces are barely tested. No measured case had a halogen, a precursor or a large ligand, or was on Mo or a compound.", "In all 26 whole reactions that were checked against tabulated enthalpies (of metal halides, carbonyls and RuO₄), all four methods put the way from the gaseous precursor to the film too far uphill, by a mean 1.6 to 1.9 eV a molecule (47% to 57% of the mean size). Their spread doesn't show this error, and how it's shared among the steps is unknown.", "A random 75 early fragments were searched again, about three times as hard and from another seed. In rev-vdW-DF2 that found a state over 0.1 eV lower (3% of a mean formation energy) in 6 of them, by at most 0.8 eV. The larger ones among them had had about 50 to 65 starts on PET-MAD, where later ones have 112."], "first_starts_that_became_something_else_on_PET-MAD": {"Mo([CH]1[CH][CH]2[CH][CH]2[CH]1)*": 1}, "formation_energy_eV": {"reaction": "Mo(solid) + 6 CH4(g) → Mo(C6H6)* + 9 H2(g)", "rev-vdW-DF2": 4.47, "r²SCAN+rVV10": 5.11, "optB88-vdW": 4.53, "RPBE": 6.07, "range": "1.60 eV, 32% of their mean size (0.64 eV without RPBE)", "signs": "agree"}, "in_rev-vdW-DF2": {"bonded": "Mo to 2 Mo and 5 Si", "bonds_to_the_slab_Å": {"Mo1–Si(s)": [2.59, 2.6, 2.64, 2.64, 2.65], "Mo1–Mo(s)": [3.25, 3.27]}, "own_bonds_Å": {"Mo1–C2": 2.32, "Mo1–C4": 2.32, "C2–C4": 1.43, "Mo1–C6": 2.34, "C4–C6": 1.42, "Mo1–C8": 2.31, "C6–C8": 1.42, "Mo1–C10": 2.31, "C8–C10": 1.43, "Mo1–C12": 2.32, "C2–C12": 1.42, "C10–C12": 1.42}, "bader_charge_e": 0.32, "bader_charges_e": {"Mo1": 0.6, "C2": -0.12, "C4": -0.11, "C6": -0.1, "C8": -0.11, "C10": -0.12, "C12": -0.1}, "work_function_eV": {"clean": 4.58, "with_it": 3.71}, "d_band_centre_of_the_bonded_atoms_when_clean_eV": -0.28, "largest_move_of_a_slab_atom_Å": 0.22, "wavenumbers_cm-1": "73 73 74 147 168 184 334 343 350 419 423 591 596 611 782 842 846 893 896 924 956 980 989 996 1120 1121 1127 1307 1376 1412 1416 1462 1473 3074 3078 3083 3090 3097 3098", "structure_Å": "Mo1 0.00 0.00 0.86; C2 0.40 -1.33 2.72; H3 0.67 -2.38 2.78; C4 1.42 -0.33 2.67; H5 2.46 -0.63 2.60; C6 1.07 1.04 2.66; H7 1.86 1.80 2.62; C8 -0.29 1.43 2.66; H9 -0.56 2.48 2.59; C10 -1.32 0.43 2.72; H11 -2.37 0.73 2.77; C12 -0.97 -0.94 2.75; H13 -1.76 -1.70 2.77; Si(s) 0.01 0.03 -1.72; Mo(s) -0.76 2.46 -1.15; Mo(s) 2.45 -0.73 -1.15; Si(s) -1.62 -1.61 -0.47; Si(s) 1.61 1.62 -0.37; Si(s) -2.32 0.86 -0.05; Si(s) 0.88 -2.33 -0.05"}, "run_times": ["a search for a fragment's poses with the learned potential PET-MAD (97 atoms): 752 s on 16 vCPUs (AMD EPYC).", "relaxations with a learned potential, and not DFT (97 atoms): 25 s on one shared H100.", "rev-vdW-DF2 relaxation of a slab, 4 runs (84 to 97 atoms): 23 to 378 s each on 16 vCPUs (AMD EPYC, Intel Xeon).", "rev-vdW-DF2 single point on a slab, with a search for lower electronic states, 3 runs (84 to 97 atoms): 16 to 324 s each on 16 vCPUs (AMD EPYC).", "r²SCAN+rVV10 single point on a slab, with a search for lower electronic states, 2 runs (84 to 97 atoms): 92 to 141 s each on 16 vCPUs (AMD EPYC).", "optB88-vdW single point on a slab, with a search for lower electronic states, 2 runs (84 to 97 atoms): 29 to 67 s each on 16 vCPUs (AMD EPYC).", "RPBE single point on a slab, with a search for lower electronic states, 2 runs (84 to 97 atoms): 41 to 43 s each on 16 vCPUs (AMD EPYC).", "rev-vdW-DF2 force constants of an adsorbate by finite differences in the DFT code, 3 runs (97 atoms): 523 to 599 s each on 16 vCPUs (AMD EPYC)."]}